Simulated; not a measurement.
{"property": "formation energy and charge levels of a defect in a 2D semiconductor or insulator", "host": "monolayer PtSe₂ (1T)", "formula": "PtSe2", "defect": "Ti on a site of Pt", "symbol": "Ti_Pt", "series": ["Atoms on a site of Pt, in monolayer PtSe₂, with what is put in changing", "Monolayers with Ti on the site of a cation, with the host changing"], "method": "Plane-wave PAW DFT in our DFT code, on a free-standing monolayer that repeats only in its plane, with no symmetry and no vibrations. r²SCAN+rVV10 made 63 rough relaxations in a cell of 36 sites at one k-point, from different sites, remade bonds, random moves and net spins, and from the lowest neutral shapes among 120 relaxations in the learned potential PET-MAD and in another. r²SCAN+rVV10 relaxed the lowest few at each charge in the main cell of 75 sites at Γ, and HSE06, which has no dispersion here, relaxed the lowest few of those, and each charge's shape at the next. r²SCAN+rVV10 also tried HSE06's lowest. rev-vdW-DF2 relaxed only r²SCAN+rVV10's lowest, or failing that HSE06's. Each of these three functionals has its own lattice, which is held. Forces were brought under 0.025 eV/Å. The charges from −2 to +2 were tried. The screened hybrid is a single point on HSE06's structure. It is r²SCAN with a share of exact exchange that follows the sheet's calculated screening, from 6% at short range to 100% at long range. Spin–orbit coupling is only in the values that name it, which are single points with any moment along the normal. Each listed charge's lowest state in the main cell was tested by our DFT code's search for lower electronic states. A charged cell is corrected to a lone defect by our own form of the dielectric-slab correction (after Komsa and others, Phys. Rev. X 4, 031044), with r²SCAN+rVV10's static polarisabilities and the far atoms' potentials.", "lab_check_and_known_error": "This kind missed its lab check for levels, sites and ionisation energies, and passed it for the type of doping. The levels were measured by tunnelling in Mo and W dichalcogenides on substrates, while these sheets are free, and are themselves uncertain by 0.1 to 0.35 eV. With spin–orbit shifts added, HSE06's one-electron levels missed 21 measured depths by 0.30 eV on average (14% of the gap, against a mark of 10%), mostly by being shallower, and ordered 87% of clearly different pairs rightly. Its charge transition levels missed 12 by 0.29 eV (15%), the screened hybrid's by 0.27 (14%), and both ordered only 55% rightly. HSE06 had the measured type of doping in 24 of 26 cases, and the site, shape or spin in 10 of 14, some of them measured on thicker crystals, and two hosts' ionisation energies missed by 3% on average. Before doubtful measurements were set aside those were 25 of 29, 10 of 15 and, for three hosts, 6%. No formation energy was checked against a measurement. In r²SCAN+rVV10, and mostly in Mo and W dichalcogenides, a cell about twice as large moved formation energies and levels by 0.02 eV on average (under 1% of the mean energy or gap), though a shallow carrier's can move by 0.2. In that functional VASP repeated 49 formation energies to 0.02 eV on average (0.7% of their mean size), and 99 levels to under 0.01 eV (0.3% of the gap). In 59 cases from across this kind, a search with three times the starts found an HSE06 state that was over 0.1 eV lower (4% of a typical gap) at 10 of 195 charges, by up to 0.85 eV, though at none in a Mo or W dichalcogenide.", "definitions": "A defect counts as named while its guests stay near their sites and no other atom leaves its own by most of a bond. Other defects of the same atoms, such as swaps, weren't searched in full. Charge transition levels are thermodynamic, between the lowest shapes and spins found at each charge, and include the weakly screened energy of charging a sheet in vacuum. Of the band gaps, only the screened hybrid's and G₀W₀'s have that energy too, so a level just beyond another method's edge (a negative depth) can be inside a free sheet's gap. The screened hybrid's depths can be a few tenths of an eV too large, as its gap is mostly wider than G₀W₀'s and lacks spin–orbit coupling. A substrate or a dielectric would narrow the gap, and make donors and acceptors shallower. A carrier spreads over the cell if its mean weight on the outer half of the atoms is over 60% of that on all. A charge that is only such a carrier isn't counted, and a method that doesn't hold a charge has no value for its levels. A defect that is positive at mid-gap acts as a donor, and one that is negative as an acceptor, while a neutral one may still be a deep trap. There two charges are given where a level lies within 0.1 eV, and a neutral defect's spread carrier counts as given up. The screening length is 2π times the in-plane polarisability. One-electron levels are Kohn–Sham eigenvalues above that method's valence band, aligned by the far atoms with no charge correction. They're among the ten bands on either side of the last filled one, less those that spread over the cell. Without spin or spin–orbit coupling each holds two electrons. HSE06's solid reservoirs have r²SCAN+rVV10's cells, which are scaled to its own minimum unless they hold layers, chains or molecules. In a limit that is rich in one of the host's elements, the monolayer sets the other's, and no further compound is considered. A method in which the monolayer is unstable against its elements has no such limits. Heights count from the bent sheet, and nearest atoms are in Å from the defect's middle, with z along the normal. Moments are Hirshfeld's. A small v is a vacancy.", "notes": ["HSE06 suits metals poorly, so its formation energies that rest on metallic Pt are less sure, though the levels don't rest on that. In HSE06, r²SCAN+rVV10 and rev-vdW-DF2 that metal has a cohesion of about 4.9, 6.1 and 5.9 eV an atom.", "Ti_Pt(-1) has its Ti 0.29 Å from the site in r²SCAN+rVV10, from which rev-vdW-DF2 starts, against HSE06's 0.00.", "In HSE06 the level to the charge +2 lies well inside the valence band, and isn't listed.", "In HSE06 the level to the charge -2 lies well inside the conduction band, and isn't listed."], "host_values": {"lattice_constants_Å": {"HSE06": [3.692], "r²SCAN+rVV10": [3.684], "rev-vdW-DF2": [3.719]}, "bonds_in_HSE06_Å": {"Pt–Se": [2.5]}, "band_gap_eV": {"HSE06": 1.98, "screened hybrid": 2.47, "r²SCAN+rVV10": 1.57, "rev-vdW-DF2": 1.3, "r²SCAN+rVV10 with spin–orbit coupling": 1.4, "G₀W₀ from r²SCAN, on HSE06's structure": 2.35}, "valence_band_from_the_vacuum_eV": {"HSE06": -6.13, "screened hybrid": -6.44, "r²SCAN+rVV10": -5.95, "rev-vdW-DF2": -5.86, "r²SCAN+rVV10 with spin–orbit coupling": -5.75}, "static_screening_length_in_r²SCAN+rVV10_Å": 45.9, "formation_energy_eV_per_formula_unit": {"HSE06": -1.55, "r²SCAN+rVV10": -1.06, "rev-vdW-DF2": -0.88}}, "formation_energy_when_neutral_eV": {"from hcp Ti and fcc Pt": {"HSE06": -1.84, "r²SCAN+rVV10": -2.12, "rev-vdW-DF2": -1.85}, "on the two limits": "They are lower bounds, since a guest's own compounds with the host's elements may form first, which can raise them by several eV.", "Pt-rich, with Ti from hcp Ti": {"HSE06": -1.84, "r²SCAN+rVV10": -2.12, "rev-vdW-DF2": -1.85}, "Se-rich, with Ti from hcp Ti": {"HSE06": -3.39, "r²SCAN+rVV10": -3.19, "rev-vdW-DF2": -2.73}}, "charge_with_the_Fermi_level_at_mid_gap": {"HSE06": "0", "screened hybrid": "0", "r²SCAN+rVV10": "0", "rev-vdW-DF2": "0"}, "charges_stable_within_the_gap": {"HSE06": [0, -1], "screened hybrid": [1, 0, -1]}, "charge_transition_levels": [{"transition": "(+1/0)", "from_the_vacuum_eV": {"HSE06": -6.2, "screened hybrid": -6.18, "r²SCAN+rVV10": -6.13, "rev-vdW-DF2": -6.03, "r²SCAN+rVV10 with spin–orbit coupling": -6.06}, "above_the_valence_band_eV": {"HSE06": -0.07, "screened hybrid": 0.26, "r²SCAN+rVV10": -0.18, "rev-vdW-DF2": -0.17, "r²SCAN+rVV10 with spin–orbit coupling": -0.31}, "below_the_conduction_band_eV": {"HSE06": 2.04, "screened hybrid": 2.21, "r²SCAN+rVV10": 1.75, "rev-vdW-DF2": 1.48, "r²SCAN+rVV10 with spin–orbit coupling": 1.7}}, {"transition": "(0/-1)", "from_the_vacuum_eV": {"HSE06": -4.45, "screened hybrid": -4.29, "r²SCAN+rVV10": -4.24, "rev-vdW-DF2": -4.32, "r²SCAN+rVV10 with spin–orbit coupling": -4.23}, "above_the_valence_band_eV": {"HSE06": 1.68, "screened hybrid": 2.15, "r²SCAN+rVV10": 1.71, "rev-vdW-DF2": 1.55, "r²SCAN+rVV10 with spin–orbit coupling": 1.52}, "below_the_conduction_band_eV": {"HSE06": 0.3, "screened hybrid": 0.33, "r²SCAN+rVV10": -0.14, "rev-vdW-DF2": -0.24, "r²SCAN+rVV10 with spin–orbit coupling": -0.12}}], "agreement_of_the_methods": "HSE06, r²SCAN+rVV10 and rev-vdW-DF2 agree on the sign of the formation energy from the elements, and span 0.28 eV, or 13% of the largest. HSE06, screened hybrid, r²SCAN+rVV10 and rev-vdW-DF2 agree on its charge at mid-gap. From the vacuum, the 4 functionals' (+1/0) levels span 0.17 eV, or 9% of HSE06's gap. From the vacuum, the 4 functionals' (0/-1) levels span 0.21 eV, or 11% of HSE06's gap.", "states": [{"charge": 1, "method": "HSE06", "net_spin_μB": 1, "structure": "One Ti lies 0.51 Å sideways from a site of Pt, with 6 Se at 2.44 (×2), 2.57 (×2) and 2.74 (×2) Å and 3 Pt at 3.18 and 3.44 (×2) Å.", "largest_moments_μB": ["Se 0.32", "Se 0.31", "Se 0.07", "Se 0.06"], "Bader_charges_e": ["Ti +1.74"], "one_electron_levels_in_the_gap_eV": {"HSE06": ["1.88 (×2): up, empty, 55% on Se, 34% on Pt, 12% on Ti", "1.92: up, empty, 53% on Se, 32% on Pt, 14% on Ti", "0.62: down, empty, 84% on Se, 10% on Pt, 5% on Ti", "1.87: down, empty, 50% on Se, 32% on Pt, 17% on Ti", "1.93 (×2): down, empty, 57% on Se, 34% on Pt, 10% on Ti"], "r²SCAN+rVV10 with spin–orbit coupling": ["0.11: empty", "1.24 (×2): empty", "1.29 (×2): empty", "1.35 (×2): empty"]}, "charge_correction_eV": 0.73, "nearest_atoms": ["Ti 0.00 0.00 0.01", "Se 0.27 2.45 1.18", "Se 2.00 1.45 -1.17", "Se -1.71 -0.75 1.56", "Se 0.21 -1.86 -1.55", "Se -1.60 1.45 -1.38", "Se 2.07 -0.67 1.38", "Pt -1.59 -2.76 0.00", "Pt -3.41 0.40 0.03", "Pt 2.07 -2.76 -0.03", "Pt -1.56 3.59 -0.05", "Pt 3.90 0.44 0.05", "Pt 2.11 3.65 0.00"]}, {"charge": 0, "method": "HSE06", "net_spin_μB": 0, "structure": "One Ti lies 0.29 Å sideways from a site of Pt, with 6 Se at 2.48, 2.50, 2.56, 2.60, 2.66 and 2.69 Å and 2 Pt at 3.37 and 3.47 Å.", "Bader_charges_e": ["Ti +1.79"], "one_electron_levels_in_the_gap_eV": {"HSE06": ["0.08: filled, 87% on Se, 11% on Pt", "1.92: empty, 49% on Se, 32% on Pt, 19% on Ti"], "r²SCAN+rVV10 with spin–orbit coupling": ["0.09 (×2): filled", "1.26 (×2): empty", "1.32 (×2): empty"]}, "nearest_atoms": ["Ti 0.00 0.00 0.01", "Se -2.00 1.24 -1.29", "Se -0.17 2.31 1.31", "Se 1.74 -0.91 1.53", "Se -0.19 -2.00 -1.48", "Se -2.04 -0.86 1.36", "Se 1.69 1.30 -1.41", "Pt 1.63 -2.95 0.01", "Pt 3.46 0.21 0.02", "Pt -2.03 -2.97 -0.02", "Pt -2.02 3.38 0.00", "Pt -3.86 0.21 0.01", "Pt 1.65 3.40 -0.02"]}, {"charge": -1, "method": "HSE06", "net_spin_μB": 1, "structure": "One Ti lies on a site of Pt, with 6 Se at 2.63 Å.", "largest_moments_μB": ["Ti 0.89"], "Bader_charges_e": ["Ti +1.67"], "one_electron_levels_in_the_gap_eV": {"HSE06": ["0.24 (×2): up, filled, 84% on Se, 13% on Pt", "0.64: up, filled, 64% on Ti, 27% on Se, 9% on Pt", "0.24 (×2): down, filled, 84% on Se, 13% on Pt"], "r²SCAN+rVV10 with spin–orbit coupling": ["0.04 (×2): filled", "0.20 (×2): filled", "1.14: filled"]}, "charge_correction_eV": 0.78, "nearest_atoms": ["Ti 0.00 0.00 0.00", "Se -1.91 1.11 -1.41", "Se 1.91 -1.10 1.41", "Se -0.03 -2.23 -1.38", "Se 1.92 1.14 -1.38", "Se 0.02 2.24 1.39", "Se -1.92 -1.14 1.38", "Pt 1.83 -3.19 0.01", "Pt 3.68 0.01 0.01", "Pt -1.83 3.19 -0.01", "Pt -3.68 -0.01 -0.01", "Pt 1.85 3.22 0.00", "Pt -1.86 -3.22 0.00"]}], "run_times": ["r²SCAN+rVV10 single point in our DFT code (36 atoms): 16 s on 4 vCPUs (AMD EPYC).", "r²SCAN+rVV10 rough relaxations of the search, up to eight in turn, in our DFT code, 16 runs (36 atoms): 46 to 1,467 s each on 4 vCPUs (AMD EPYC, Intel Xeon).", "relaxations with a learned potential, and not DFT (36 atoms): 10 s on one shared H100.", "relaxations with the learned potential PET-MAD, and not DFT (36 atoms): 62 s on 16 vCPUs (Intel Xeon).", "r²SCAN+rVV10 single point in our DFT code, 6 runs (75 atoms): 33 to 157 s each on 16 vCPUs (AMD EPYC, Intel Xeon).", "r²SCAN+rVV10 relaxation in our DFT code, 12 runs (75 atoms): 65 to 442 s each on 16 vCPUs (AMD EPYC, Intel Xeon).", "HSE06 single point in our DFT code (75 atoms): 15 s on one H200.", "HSE06 relaxation in our DFT code, 14 runs (75 atoms): 15 to 54 s each on one H100.", "HSE06 search for a lower electronic state in our DFT code, 5 runs (75 atoms): 25 to 123 s each on one H100.", "r²SCAN+rVV10 search for a lower electronic state in our DFT code, 6 runs (75 atoms): 139 to 928 s each on 16 vCPUs (AMD EPYC, Intel Xeon).", "screened hybrid single point in our DFT code (75 atoms): 23 s on one H200.", "screened hybrid single point with a search for a lower electronic state in our DFT code, 5 runs (75 atoms): 41 to 218 s each on one H100.", "rev-vdW-DF2 single point in our DFT code (75 atoms): 21 s on 16 vCPUs (AMD EPYC).", "rev-vdW-DF2 relaxation with a search for a lower electronic state in our DFT code, 5 runs (75 atoms): 64 to 244 s each on 16 vCPUs (AMD EPYC, Intel Xeon).", "r²SCAN+rVV10 spin–orbit single point in our DFT code (75 atoms): 12 s on one H100.", "r²SCAN+rVV10 spin–orbit single point with a search for a lower electronic state in our DFT code, 4 runs (75 atoms): 19 to 41 s each on one H100."]}